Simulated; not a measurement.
{"series": "A film of tetragonal (P4mm) KNbO₃ (001), 17 cation planes thick, at the polar bulk's lattice, between Pd(001) electrodes", "what_changes": "the film's endings", "about": "These values are gathered from the members' own records, and the series may have further members that aren't given here. A pair of members is compared in the methods that have both. The methods disagree on it if two put it in opposite orders, each by more than any stated margin, and it's otherwise too close to tell if one is within that margin. Signs are counted likewise. A percentage is null where the mean size is within the margin. Agreement between methods doesn't show that they're right.", "quantities": [{"quantity": "the electron barrier at the top electrode, with the polarisation pointing towards it, with HSE06's band edges, in eV", "methods_and_checks": ["Each is a shorted, periodic stack at 0 K, relaxed in r²SCAN+rVV10 in VASP from one domain, with interfaces that the learned potential PET-MAD proposed. The other methods are single points on that structure. The electrodes are strained onto the film, by amounts and in cells that can differ between members. An alloy is one ordered arrangement. A stack with an electrode of pure Fe, Co or Ni has collinear spin, and any other has no spin, even if it's magnetic. A barrier is the distance from the Fermi level to the film's band edge, extrapolated to its outermost cations along the straight line of the electrostatic potential at its middle's atoms, whose slope is the field. In a polar (001) fluorite that line is fitted with a tail from each face, which falls to 31% a plane, so its field is the one that the middle would have without the faces' distortions. The values with HSE06's edges are r²SCAN+rVV10's, moved by HSE06's shift of the edge in the film's bulk, so for one bulk their changes are r²SCAN+rVV10's own. These ideal interfaces miss our marks against measured ones, which are rough, oxidised and full of defects. Our 52 barriers with HSE06's edges are a mean of 0.6 eV (28%) off, counting three that we couldn't calculate as wholly wrong, and their changes between electrodes 0.47 eV (94%), with 71% of signs right. In GaN the Fermi level always came out too near the valence band, by up to 1.2 eV. In our own tests, HSE06 in the whole stack differed from its edges alone by a mean of 0.15 eV, and by up to 0.7 (25%). An electrode twice as thick moved two stacks' barriers by up to 0.07 eV (3%), and Quantum ESPRESSO matched VASP's PBEsol barriers to a mean of 0.01 eV (under 1%). Faces of nearly the same energy can have very different barriers, and the search can miss a lower one. Between HfO₂, Hf₀.₅Zr₀.₅O₂ and ZrO₂ on one electrode, beyond the usual shift between those films, 30% of the barriers differed by over 0.25 eV (14% of their mean), and the worst by 2.5 eV, which can reverse the change on switching. So such a difference may come from the face that was found, and not from the film or electrode."]}, {"quantity": "the electron barrier at the top electrode, with the polarisation pointing towards it, in eV", "methods_and_checks": ["Each is a shorted, periodic stack at 0 K, relaxed in r²SCAN+rVV10 in VASP from one domain, with interfaces that the learned potential PET-MAD proposed. The other methods are single points on that structure. The electrodes are strained onto the film, by amounts and in cells that can differ between members. An alloy is one ordered arrangement. A stack with an electrode of pure Fe, Co or Ni has collinear spin, and any other has no spin, even if it's magnetic. A barrier is the distance from the Fermi level to the film's band edge, extrapolated to its outermost cations along the straight line of the electrostatic potential at its middle's atoms, whose slope is the field. In a polar (001) fluorite that line is fitted with a tail from each face, which falls to 31% a plane, so its field is the one that the middle would have without the faces' distortions. These ideal interfaces miss our marks against measured ones, which are rough, oxidised and full of defects. Our 52 barriers with HSE06's edges are a mean of 0.6 eV (28%) off, counting three that we couldn't calculate as wholly wrong, and their changes between electrodes 0.47 eV (94%), with 71% of signs right. In GaN the Fermi level always came out too near the valence band, by up to 1.2 eV. In our own tests, HSE06 in the whole stack differed from its edges alone by a mean of 0.15 eV, and by up to 0.7 (25%). An electrode twice as thick moved two stacks' barriers by up to 0.07 eV (3%), and Quantum ESPRESSO matched VASP's PBEsol barriers to a mean of 0.01 eV (under 1%). Faces of nearly the same energy can have very different barriers, and the search can miss a lower one. Between HfO₂, Hf₀.₅Zr₀.₅O₂ and ZrO₂ on one electrode, beyond the usual shift between those films, 30% of the barriers differed by over 0.25 eV (14% of their mean), and the worst by 2.5 eV, which can reverse the change on switching. So such a difference may come from the face that was found, and not from the film or electrode."]}, {"quantity": "the electron barrier at the top electrode, with the polarisation pointing away from it, with HSE06's band edges, in eV", "methods_and_checks": ["Each is a shorted, periodic stack at 0 K, relaxed in r²SCAN+rVV10 in VASP from one domain, with interfaces that the learned potential PET-MAD proposed. The other methods are single points on that structure. The electrodes are strained onto the film, by amounts and in cells that can differ between members. An alloy is one ordered arrangement. A stack with an electrode of pure Fe, Co or Ni has collinear spin, and any other has no spin, even if it's magnetic. A barrier is the distance from the Fermi level to the film's band edge, extrapolated to its outermost cations along the straight line of the electrostatic potential at its middle's atoms, whose slope is the field. In a polar (001) fluorite that line is fitted with a tail from each face, which falls to 31% a plane, so its field is the one that the middle would have without the faces' distortions. The values with HSE06's edges are r²SCAN+rVV10's, moved by HSE06's shift of the edge in the film's bulk, so for one bulk their changes are r²SCAN+rVV10's own. These ideal interfaces miss our marks against measured ones, which are rough, oxidised and full of defects. Our 52 barriers with HSE06's edges are a mean of 0.6 eV (28%) off, counting three that we couldn't calculate as wholly wrong, and their changes between electrodes 0.47 eV (94%), with 71% of signs right. In GaN the Fermi level always came out too near the valence band, by up to 1.2 eV. In our own tests, HSE06 in the whole stack differed from its edges alone by a mean of 0.15 eV, and by up to 0.7 (25%). An electrode twice as thick moved two stacks' barriers by up to 0.07 eV (3%), and Quantum ESPRESSO matched VASP's PBEsol barriers to a mean of 0.01 eV (under 1%). Faces of nearly the same energy can have very different barriers, and the search can miss a lower one. Between HfO₂, Hf₀.₅Zr₀.₅O₂ and ZrO₂ on one electrode, beyond the usual shift between those films, 30% of the barriers differed by over 0.25 eV (14% of their mean), and the worst by 2.5 eV, which can reverse the change on switching. So such a difference may come from the face that was found, and not from the film or electrode."], "members": [{"member": "ending in KO", "note": "It has doubts on a band edge that may pin a lower method.", "HSE06's edges on r²SCAN+rVV10's line-up": 1.78}, {"member": "ending in NbO₂", "note": "It has doubts on the k-mesh. ", "HSE06's edges on r²SCAN+rVV10's line-up": 0.19}]}, {"quantity": "the electron barrier at the top electrode, with the polarisation pointing away from it, in eV", "methods_and_checks": ["Each is a shorted, periodic stack at 0 K, relaxed in r²SCAN+rVV10 in VASP from one domain, with interfaces that the learned potential PET-MAD proposed. The other methods are single points on that structure. The electrodes are strained onto the film, by amounts and in cells that can differ between members. An alloy is one ordered arrangement. A stack with an electrode of pure Fe, Co or Ni has collinear spin, and any other has no spin, even if it's magnetic. A barrier is the distance from the Fermi level to the film's band edge, extrapolated to its outermost cations along the straight line of the electrostatic potential at its middle's atoms, whose slope is the field. In a polar (001) fluorite that line is fitted with a tail from each face, which falls to 31% a plane, so its field is the one that the middle would have without the faces' distortions. These ideal interfaces miss our marks against measured ones, which are rough, oxidised and full of defects. Our 52 barriers with HSE06's edges are a mean of 0.6 eV (28%) off, counting three that we couldn't calculate as wholly wrong, and their changes between electrodes 0.47 eV (94%), with 71% of signs right. In GaN the Fermi level always came out too near the valence band, by up to 1.2 eV. In our own tests, HSE06 in the whole stack differed from its edges alone by a mean of 0.15 eV, and by up to 0.7 (25%). An electrode twice as thick moved two stacks' barriers by up to 0.07 eV (3%), and Quantum ESPRESSO matched VASP's PBEsol barriers to a mean of 0.01 eV (under 1%). Faces of nearly the same energy can have very different barriers, and the search can miss a lower one. Between HfO₂, Hf₀.₅Zr₀.₅O₂ and ZrO₂ on one electrode, beyond the usual shift between those films, 30% of the barriers differed by over 0.25 eV (14% of their mean), and the worst by 2.5 eV, which can reverse the change on switching. So such a difference may come from the face that was found, and not from the film or electrode."], "members": [{"member": "ending in KO", "note": "It has doubts on a band edge that may pin a lower method.", "r²SCAN+rVV10": 1.55, "LDA": 1.22, "TASK": 1.85}, {"member": "ending in NbO₂", "note": "It has doubts on the k-mesh. ", "r²SCAN+rVV10": -0.04, "PBEsol": -0.08, "LDA": -0.11, "RPBE": -0.09, "TASK": 0.03}]}, {"quantity": "the upward polarisation in the film's middle, as a share of the bulk's at the same strain, after relaxing from the upward state", "methods_and_checks": ["Each is a shorted, periodic stack at 0 K, relaxed in r²SCAN+rVV10 in VASP from one domain, with interfaces that the learned potential PET-MAD proposed. The other methods are single points on that structure. The electrodes are strained onto the film, by amounts and in cells that can differ between members. An alloy is one ordered arrangement. A stack with an electrode of pure Fe, Co or Ni has collinear spin, and any other has no spin, even if it's magnetic. The barriers' changes on switching also miss our mark. Eight are a mean of 0.7 eV (130%) from measured ones, which is worse than guessing no change. SrRuO₃'s screening length on BaTiO₃ is 2.1 and 3.4 times two measured ones. An electrode twice as thick moved two stacks' changes by 0.05 eV (14 and 10%). Faces of nearly the same energy can have very different barriers, and the search can miss a lower one. Between HfO₂, Hf₀.₅Zr₀.₅O₂ and ZrO₂ on one electrode, beyond the usual shift between those films, 30% of the barriers differed by over 0.25 eV (14% of their mean), and the worst by 2.5 eV, which can reverse the change on switching. So such a difference may come from the face that was found, and not from the film or electrode."], "members": [{"member": "ending in KO", "note": "It has doubts on a band edge that may pin a lower method.", "r²SCAN+rVV10": 0.76}, {"member": "ending in NbO₂", "note": "It has doubts on the k-mesh. ", "r²SCAN+rVV10": 0.81}]}, {"quantity": "the top electrode's electron barrier with the polarisation pointing away from it, less that with it pointing towards it, in eV", "methods_and_checks": ["Each is a shorted, periodic stack at 0 K, relaxed in r²SCAN+rVV10 in VASP from one domain, with interfaces that the learned potential PET-MAD proposed. The other methods are single points on that structure. The electrodes are strained onto the film, by amounts and in cells that can differ between members. An alloy is one ordered arrangement. A stack with an electrode of pure Fe, Co or Ni has collinear spin, and any other has no spin, even if it's magnetic. A barrier is the distance from the Fermi level to the film's band edge, extrapolated to its outermost cations along the straight line of the electrostatic potential at its middle's atoms, whose slope is the field. In a polar (001) fluorite that line is fitted with a tail from each face, which falls to 31% a plane, so its field is the one that the middle would have without the faces' distortions. A cubic electrode on a perovskite starts from one registry in both polarities, and otherwise each polarity has its own lowest interfaces. A change in their bonding can outweigh the imperfect screening, and reverse the sign. The barriers' changes on switching also miss our mark. Eight are a mean of 0.7 eV (130%) from measured ones, which is worse than guessing no change. SrRuO₃'s screening length on BaTiO₃ is 2.1 and 3.4 times two measured ones. An electrode twice as thick moved two stacks' changes by 0.05 eV (14 and 10%). Faces of nearly the same energy can have very different barriers, and the search can miss a lower one. Between HfO₂, Hf₀.₅Zr₀.₅O₂ and ZrO₂ on one electrode, beyond the usual shift between those films, 30% of the barriers differed by over 0.25 eV (14% of their mean), and the worst by 2.5 eV, which can reverse the change on switching. So such a difference may come from the face that was found, and not from the film or electrode."]}, {"quantity": "the top electrode's effective screening length, in Å", "methods_and_checks": ["Each is a shorted, periodic stack at 0 K, relaxed in r²SCAN+rVV10 in VASP from one domain, with interfaces that the learned potential PET-MAD proposed. The other methods are single points on that structure. The electrodes are strained onto the film, by amounts and in cells that can differ between members. An alloy is one ordered arrangement. A stack with an electrode of pure Fe, Co or Ni has collinear spin, and any other has no spin, even if it's magnetic. A barrier is the distance from the Fermi level to the film's band edge, extrapolated to its outermost cations along the straight line of the electrostatic potential at its middle's atoms, whose slope is the field. In a polar (001) fluorite that line is fitted with a tail from each face, which falls to 31% a plane, so its field is the one that the middle would have without the faces' distortions. The effective screening length is ε₀ times the barrier's change on switching, over the displacement field's. A cubic electrode on a perovskite starts from one registry in both polarities, and otherwise each polarity has its own lowest interfaces. A change in their bonding can outweigh the imperfect screening, and reverse the sign. The barriers' changes on switching also miss our mark. Eight are a mean of 0.7 eV (130%) from measured ones, which is worse than guessing no change. SrRuO₃'s screening length on BaTiO₃ is 2.1 and 3.4 times two measured ones. An electrode twice as thick moved two stacks' changes by 0.05 eV (14 and 10%). Faces of nearly the same energy can have very different barriers, and the search can miss a lower one. Between HfO₂, Hf₀.₅Zr₀.₅O₂ and ZrO₂ on one electrode, beyond the usual shift between those films, 30% of the barriers differed by over 0.25 eV (14% of their mean), and the worst by 2.5 eV, which can reverse the change on switching. So such a difference may come from the face that was found, and not from the film or electrode."]}, {"quantity": "the field along the polarisation, in MV/cm", "methods_and_checks": ["Each is a shorted, periodic stack at 0 K, relaxed in r²SCAN+rVV10 in VASP from one domain, with interfaces that the learned potential PET-MAD proposed. The other methods are single points on that structure. The electrodes are strained onto the film, by amounts and in cells that can differ between members. An alloy is one ordered arrangement. A stack with an electrode of pure Fe, Co or Ni has collinear spin, and any other has no spin, even if it's magnetic. A barrier is the distance from the Fermi level to the film's band edge, extrapolated to its outermost cations along the straight line of the electrostatic potential at its middle's atoms, whose slope is the field. In a polar (001) fluorite that line is fitted with a tail from each face, which falls to 31% a plane, so its field is the one that the middle would have without the faces' distortions. A cubic electrode on a perovskite starts from one registry in both polarities, and otherwise each polarity has its own lowest interfaces. A change in their bonding can outweigh the imperfect screening, and reverse the sign. The barriers' changes on switching also miss our mark. Eight are a mean of 0.7 eV (130%) from measured ones, which is worse than guessing no change. SrRuO₃'s screening length on BaTiO₃ is 2.1 and 3.4 times two measured ones. An electrode twice as thick moved two stacks' changes by 0.05 eV (14 and 10%). Faces of nearly the same energy can have very different barriers, and the search can miss a lower one. Between HfO₂, Hf₀.₅Zr₀.₅O₂ and ZrO₂ on one electrode, beyond the usual shift between those films, 30% of the barriers differed by over 0.25 eV (14% of their mean), and the worst by 2.5 eV, which can reverse the change on switching. So such a difference may come from the face that was found, and not from the film or electrode."]}]}